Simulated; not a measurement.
{"formula": "BaLa2TeO7", "space_group": "P2_1/c", "property": "spin–orbit splittings at the band edges", "method": {"name": "r²SCAN with spin–orbit coupling", "program": "dft", "known_error": "In our tests on 11 semiconductors with no atom heavier than tellurium, r²SCAN's split-off energies were typically 5% under the measured ones (in Carrier and Wei, arXiv:cond-mat/0403409), while its gaps are usually too narrow, and its spin splittings have had only one test against measurement (Sakano et al., arXiv:1205.3005)."}, "notes": ["The bands, and so the gap, were made self-consistent with spin–orbit coupling, with no atom moved.", "The crystal has an inversion, which with time reversal keeps every level twofold, so no band's spins are split.", "Coordinates of k are in the reciprocal axes of the conventional cell.", "The remaining notes are on the crystal's structure and ground state.", "The gap in r²SCAN is typically 20 to 30% too narrow, by our tests."], "structure": {"cell": {"a": 8.933, "b": 5.83, "c": 12.974, "beta": 105.3}, "sites": [["Ba", "4e", 0.0155, 0.0175, 0.3644], ["La", "4e", 0.302, 0.5117, 0.4186], ["La", "4e", 0.4346, 0.0103, 0.631], ["Te", "4e", 0.2185, 0.0212, 0.1628], ["O", "4e", 0.0019, 0.014, 0.1556], ["O", "4e", 0.1935, 0.2428, 0.0469], ["O", "4e", 0.2043, 0.737, 0.5658], ["O", "4e", 0.2433, 0.2171, 0.758], ["O", "4e", 0.2609, 0.6791, 0.7864], ["O", "4e", 0.4403, 0.0339, 0.1782], ["O", "4e", 0.4949, 0.2364, 0.4931]], "relaxed_in": "r²SCAN", "starting_structure": "a guess, made by putting other elements into another crystal's structure, and relaxing or resizing it with learned potentials"}, "values": {"r²SCAN_gap_without_the_coupling_eV": 3.92, "r²SCAN_gap_with_the_coupling_eV": 3.92, "valence_top_at": "near k = (0.5, 0.17, 0)", "conduction_bottom_at": "Γ", "valence_spin_splitting_meV": 0, "valence_spin_splitting_coefficient_α_eV_Å": 0, "conduction_spin_splitting_meV": 0, "conduction_spin_splitting_coefficient_α_eV_Å": 0}, "ground_state": {"method": "r²SCAN", "program": "dft", "energy_above_hull_meV_per_atom": 0, "magnetic_order": "none"}, "notes_on_the_results": {"notes": ["Without the coupling, neither edge is a threefold level that lies clear of the other bands, so no split-off energy is given."]}, "run_times": {"this_property": ["r²SCAN+SOC single point with band energies (44 atoms, 18 k-points, with a search for the band edges over many further k-points): 97 s on 16 vCPUs (AMD EPYC)."]}}